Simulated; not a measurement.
{"formula": "BN", "crystal": "cubic BN", "space_group": "F-43m", "property": "how much a point defect lowers the lattice thermal conductivity", "of": {"defect": "Mg between the atoms", "charge": 2, "unpaired_electrons": 0, "masses_amu": {"Mg": 24.3}, "1e20_per_cm3_as_percent_of_the_atoms": 0.059}, "series": ["Defects between the atoms in cubic BN, at a charge of +2, as scatterers of heat", "Mg between the atoms in cubic BN, at each charge, as a scatterer of heat", "Mg between the atoms in different crystals, at a charge of +2, as a scatterer of heat"], "method": {"programs": "VASP 6.6.1 for the forces, phono3py 4.13 for three-phonon scattering and the Boltzmann equation, FourPhonon 1.3 for four-phonon scattering, and our own scripts for the sum over the three lowest branches, isotope scattering (by Tamura's formula), relaxations, force constants and T-matrix", "steps": ["The defect's spin and starting structure were taken from a separate search of ours in VASP, among several structures. By that search's energies in r²SCAN, set against HSE06's band edges, this is its stable charge for Fermi levels from 0 to 3.11 eV above the valence-band top, in a gap of 5.79 eV.", "It was relaxed in r²SCAN in supercells of 64 and 216 sites, and from r²SCAN's structure in HSE06 and in PBEsol in 64, each at that method's own lattice constants, in a uniform background charge. Since one k-point can distort a defect in the small supercell, r²SCAN relaxed it there with 4 symmetric ones, and the force that one alone then leaves was taken out of the other two methods' relaxations. Its distances and stretching constants are given for the large supercell in r²SCAN, and for the small one in the other two.", "In each of those, force constants were calculated for the guest and its first neighbours, and for any far-moved or spin-bearing atoms and their neighbours, by moves of ±0.02 Å, with symmetry used for equivalent atoms. HSE06 and PBEsol take the change from the small supercell to the large one from r²SCAN. Further out, to about 7 Å, the change in the force constants comes from the defect's strain and the pure crystal's third-order constants.", "Each phonon's rate of scattering is the T-matrix's, which holds to all orders for one defect in an endless crystal (after Mingo and others, 2010). It's averaged over the defect's orientations, multiplied by the concentration, and added to the phonon's other rates. A rate that is given for a frequency is a weighted mean over the phonons within about 12% of it, each scaled to it as the fourth power (or within about 20% and as the square, for the pure crystal's). So near a sharp resonance it can be far from the rate at that very frequency. Mass and bonds interfere, so their separate parts don't add up to the whole. A resonance here is a frequency at which one scattering channel's phase shift rises through an odd multiple of π/2, where that channel scatters as strongly as it can. It may be sharp or very broad, and is counted only if the shift goes on by at least 0.1π before it falls back. The shifts are found with the crystal's spectrum smoothed over about 0.2% of its highest frequency, so a resonance that needs a sharper feature of that spectrum, such as a flat band's edge, isn't counted. In 200 tests on coarser grids of frequencies and wavevectors, 96% gave the same result within 3%. In the others the lowest resonance moved by up to 60%, or was found on only one grid.", "The pure crystal was relaxed in each method, at 0 K and with no thermal expansion. HSE06's was relaxed in r²SCAN with the hybrid's change in the forces and stress added, as found in a supercell of 64 atoms.", "Its harmonic force constants come from moving each atom by ±0.02 Å, in r²SCAN in a supercell of 216 atoms. HSE06's and PBEsol's are those, plus the method's own difference from r²SCAN in 64 atoms. Each supercell has one k-point, away from Γ, and a cutoff of 420 eV. The dipoles' long-range part has VASP's Born charges in PBEsol, and the electronic permittivity in r²SCAN from our DFT code. It's multiplied by 0.97 in HSE06 and 0.83 in PBEsol, as fitted to their distant force constants.", "Its third- and fourth-order constants were fitted to the forces in small, randomly shaken supercells, in r²SCAN and in PBEsol. HSE06 has no fit of its own. It takes r²SCAN's, with the third order multiplied by 1.06, the ratio of the two methods' cubic forces in one shaken supercell.", "The conductivity is the lattice's alone, with three-phonon, four-phonon and natural isotope scattering, and is a mean over directions unless one is named. Relaxation times were summed over a mesh of 29,791 wavevectors, except in the three lowest branches, which our own script summed over 6,000 distinct ones that crowd towards Γ. There the three- and four-phonon rates are interpolated, with the three-phonon ones near Γ calculated on meshes two and four times as fine. For longer waves than were calculated, both are taken to fall as the square of the frequency. What the full solution of the Boltzmann equation adds to the relaxation times' result was taken from a mesh of 9,261 wavevectors, and the tunnelling between branches was added."], "known_error": "This method missed our pass mark against measurements at 300 K. For 11 impurities that give few free carriers, r²SCAN's added thermal resistivity is typically off by a factor of 1.6, either way, where the mark was 1.5. The worst three are off by 2.5 to 3, and the conductivity itself typically by 22%. Of 21 pairs of their samples that differ clearly, 15 are in the right order. A twelfth impurity gave no result. No interstitial is in that check. It's much worse for dopants that give free carriers. For five in Si, 3C-SiC and GaN, the measured added resistivity is typically four times r²SCAN's, and can be far more, probably because the carriers' own scattering is left out. So these values aren't those of a crystal with that many free carriers. The change in the force constants is cut off beyond the nearest atoms, in every method alike. Against r²SCAN's own forces for a frozen sound wave, on ten dopants, that put the bonds' part of the scattering off by about 10% in the middle of the acoustic band, and by a typical factor of 1.5 (2.7 at worst) at the lowest frequencies tested, either way. Against published calculations of 12 defects, r²SCAN's added resistivity is within 40% for nine. For three shallow dopants it's about two to four times smaller than theirs, which we haven't explained."}, "results": {"r²SCAN": {"mean_conductivity_at_300_K_without_free_carriers_W_per_m_K": {"pure": 788, "1e17 per cm³": 784, "1e18 per cm³": 754, "1e19 per cm³": 581, "1e20 per cm³": 265, "1e21 per cm³": 86.9}, "defects_per_cm3_that_lower_it_by": {"a tenth": 2.6e+18, "half": 3.8e+19}, "with_1e20_defects_per_cm3": {"fall_at_300_K_percent": 66, "added_thermal_resistivity_at_300_K_m_K_per_kW": 2.5, "conductivity_at_300_K_with_part_of_the_scattering_W_per_m_K": {"the change of the bonds alone, as if the guest had no mass": 290}, "other_conductivities_W_per_m_K": {"at 200 K": {"pure": 1530, "with_defects": 436}, "at 400 K": {"pure": 588, "with_defects": 226}, "at 600 K": {"pure": 414, "with_defects": 194}, "with boundaries that limit free paths to 20 nm, at 300 K": {"pure": 67.5, "with_defects": 48.3}, "with boundaries that limit free paths to 100 nm, at 300 K": {"pure": 216, "with_defects": 99.6}, "with boundaries that limit free paths to 1000 nm, at 300 K": {"pure": 535, "with_defects": 163}}, "below_which_half_of_the_heat_is_carried_by_relaxation_times_at_300_K": {"frequency_THz": {"pure": 11}, "free_path_nm": {"pure": 270}}, "mean_scattering_rates_of_phonons_at_300_K_per_ns": {"3 THz": {"by_the_defects": 1.1, "by_their_bonds_alone": 0.94, "in_the_pure_crystal": 5.4}, "4 THz": {"by_the_defects": 4.1, "by_their_bonds_alone": 3.2, "in_the_pure_crystal": 9.0}, "6 THz": {"by_the_defects": 37, "by_their_bonds_alone": 21, "in_the_pure_crystal": 19}, "8 THz": {"by_the_defects": 290, "by_their_bonds_alone": 95, "in_the_pure_crystal": 27}, "12 THz": {"by_the_defects": 340, "by_their_bonds_alone": 410, "in_the_pure_crystal": 39}, "16 THz": {"by_the_defects": 160, "by_their_bonds_alone": 170, "in_the_pure_crystal": 69}}}, "lowest_resonance": {"frequency_THz": 9.3}, "the_guest's_neighbours": [{"to": "4 B", "distance_Å": 1.82, "stretching_constant_eV_per_Å2": 22.6}, {"to": "6 N", "distance_Å": 1.89, "stretching_constant_eV_per_Å2": 12.7}], "principal_stiffnesses_against_moving_that_atom_alone_eV_per_Å2": {"Mg": [48.5, 48.5, 48.5]}}, "HSE06": {"mean_conductivity_at_300_K_without_free_carriers_W_per_m_K": {"pure": 879, "1e17 per cm³": 875, "1e18 per cm³": 840, "1e19 per cm³": 647, "1e20 per cm³": 300, "1e21 per cm³": 103}, "defects_per_cm3_that_lower_it_by": {"a tenth": 2.6e+18, "half": 3.8e+19}, "with_1e20_defects_per_cm3": {"fall_at_300_K_percent": 66, "added_thermal_resistivity_at_300_K_m_K_per_kW": 2.2, "conductivity_at_300_K_with_part_of_the_scattering_W_per_m_K": {"the change of the bonds alone, as if the guest had no mass": 337}, "other_conductivities_W_per_m_K": {"at 200 K": {"pure": 1720, "with_defects": 516}, "at 400 K": {"pure": 651, "with_defects": 249}, "at 600 K": {"pure": 460, "with_defects": 212}, "with boundaries that limit free paths to 20 nm, at 300 K": {"pure": 69.4, "with_defects": 49.9}, "with boundaries that limit free paths to 100 nm, at 300 K": {"pure": 226, "with_defects": 105}, "with boundaries that limit free paths to 1000 nm, at 300 K": {"pure": 579, "with_defects": 176}}, "below_which_half_of_the_heat_is_carried_by_relaxation_times_at_300_K": {"frequency_THz": {"pure": 11}, "free_path_nm": {"pure": 310}}, "mean_scattering_rates_of_phonons_at_300_K_per_ns": {"3 THz": {"by_the_defects": 0.8, "by_their_bonds_alone": 0.66, "in_the_pure_crystal": 4.7}, "4 THz": {"by_the_defects": 2.9, "by_their_bonds_alone": 2.2, "in_the_pure_crystal": 8.4}, "6 THz": {"by_the_defects": 24, "by_their_bonds_alone": 14, "in_the_pure_crystal": 16}, "8 THz": {"by_the_defects": 180, "by_their_bonds_alone": 58, "in_the_pure_crystal": 23}, "12 THz": {"by_the_defects": 290, "by_their_bonds_alone": 310, "in_the_pure_crystal": 35}, "16 THz": {"by_the_defects": 170, "by_their_bonds_alone": 180, "in_the_pure_crystal": 65}}}, "lowest_resonance": {"frequency_THz": 9.8}, "the_guest's_neighbours": [{"to": "4 B", "distance_Å": 1.8, "stretching_constant_eV_per_Å2": 23.6}, {"to": "6 N", "distance_Å": 1.87, "stretching_constant_eV_per_Å2": 13.4}], "principal_stiffnesses_against_moving_that_atom_alone_eV_per_Å2": {"Mg": [49.7, 49.7, 49.7]}}, "PBEsol": {"mean_conductivity_at_300_K_without_free_carriers_W_per_m_K": {"pure": 844, "1e17 per cm³": 840, "1e18 per cm³": 805, "1e19 per cm³": 616, "1e20 per cm³": 279, "1e21 per cm³": 93.8}, "defects_per_cm3_that_lower_it_by": {"a tenth": 2.5e+18, "half": 3.6e+19}, "with_1e20_defects_per_cm3": {"fall_at_300_K_percent": 67, "added_thermal_resistivity_at_300_K_m_K_per_kW": 2.4, "conductivity_at_300_K_with_part_of_the_scattering_W_per_m_K": {"the change of the bonds alone, as if the guest had no mass": 308}, "other_conductivities_W_per_m_K": {"at 200 K": {"pure": 1640, "with_defects": 468}, "at 400 K": {"pure": 626, "with_defects": 235}, "at 600 K": {"pure": 436, "with_defects": 201}, "with boundaries that limit free paths to 20 nm, at 300 K": {"pure": 69.5, "with_defects": 49.7}, "with boundaries that limit free paths to 100 nm, at 300 K": {"pure": 225, "with_defects": 103}, "with boundaries that limit free paths to 1000 nm, at 300 K": {"pure": 566, "with_defects": 168}}, "below_which_half_of_the_heat_is_carried_by_relaxation_times_at_300_K": {"frequency_THz": {"pure": 11}, "free_path_nm": {"pure": 290}}, "mean_scattering_rates_of_phonons_at_300_K_per_ns": {"3 THz": {"by_the_defects": 1.1, "by_their_bonds_alone": 0.88, "in_the_pure_crystal": 5.2}, "4 THz": {"by_the_defects": 4.0, "by_their_bonds_alone": 3.0, "in_the_pure_crystal": 9.2}, "6 THz": {"by_the_defects": 37, "by_their_bonds_alone": 20, "in_the_pure_crystal": 17}, "8 THz": {"by_the_defects": 290, "by_their_bonds_alone": 88, "in_the_pure_crystal": 23}, "12 THz": {"by_the_defects": 300, "by_their_bonds_alone": 360, "in_the_pure_crystal": 37}, "16 THz": {"by_the_defects": 160, "by_their_bonds_alone": 170, "in_the_pure_crystal": 69}}}, "lowest_resonance": {"frequency_THz": 9.1}, "the_guest's_neighbours": [{"to": "4 B", "distance_Å": 1.81, "stretching_constant_eV_per_Å2": 23.0}, {"to": "6 N", "distance_Å": 1.88, "stretching_constant_eV_per_Å2": 12.8}], "principal_stiffnesses_against_moving_that_atom_alone_eV_per_Å2": {"Mg": [47.8, 47.8, 47.8]}}}, "agreement": "At 300 K, 1e20 of these defects per cm³ lower the mean conductivity by 66% in r²SCAN, 66% in HSE06 and 67% in PBEsol. So the methods agree closely on the added resistivity, whose largest value is 1.14 times the smallest. The lowest resonance is at 9.3 THz in r²SCAN, 9.8 THz in HSE06 and 9.1 THz in PBEsol.", "structure": {"host": {"cell_in_Å": {"r²SCAN": {"a": 3.613}, "HSE06": {"a": 3.597}, "PBEsol": {"a": 3.607}}, "sites_in_r²SCAN": [["B", "4a", 0.0, 0.0, 0.0], ["N", "4c", 0.25, 0.25, 0.25]], "starting_structure": "a measured one from the Crystallography Open Database"}, "the_guest's_place_in_r²SCAN_as_fractions_of_the_cell": [0.25, 0.25, 0.75], "nearby_atoms_in_r²SCAN_in_Å_from_the_guest_with_x_along_a_and_y_in_the_plane_of_a_and_b": [["Mg", 0.0, 0.0, 0.0], ["B", -1.05, -1.05, 1.05], ["B", 1.05, 1.05, 1.05], ["B", -1.05, 1.05, -1.05], ["B", 1.05, -1.05, -1.05], ["N", 0.0, 0.0, 1.89], ["N", -1.89, 0.0, 0.0], ["N", 0.0, 1.89, 0.0], ["N", 0.0, -1.89, 0.0], ["N", 1.89, 0.0, 0.0], ["N", 0.0, 0.0, -1.89]]}, "notes": {"on all the methods": ["These values are for this defect alone, spread at random, with no clusters or precipitates. The higher concentrations may be far more than the crystal can dissolve.", "A charged defect comes with free carriers or with other defects that balance its charge, and their own scattering is left out, as is any heat that carriers conduct. For a shallow dopant, the free carriers can scatter more than the dopant does.", "The charge's pull on the ions is included only within the supercell. In 16 tests in r²SCAN, carrying it on to 11 Å by Coulomb's law typically raised the added resistivity by about 10% (from −4 to +21%), so it's probably a little low here, unless other charges screen that pull. The rates at the lowest frequencies typically rose by half, and at most nearly threefold, while some others fell. In 56 more tests it moved the lowest resonance by over 10% in about a tenth, and at most by a factor of two.", "Spin–orbit coupling is left out.", "In r²SCAN, the added resistivity at 1e20 per cm³ changes by 1.8% without the finest mesh of wavevectors, by relaxation times.", "In the small supercell, one k-point leaves a force of up to 0.13 eV/Å in r²SCAN on the structure that was relaxed with several. So the defect feels its periodic images strongly there, and the other methods' differences from r²SCAN are less sure.", "The pure crystal's own force constants and scattering rates were calculated once beforehand, in 86 core-hours, which the runs below leave out.", "VASP prints its BRMIX warning once in a charged cell's first, rough run, since that starts from neutral atoms' density. That one is harmless."]}, "run_times": ["r²SCAN relaxation in VASP (65 atoms): 230 s on 32 vCPUs (AMD EPYC).", "r²SCAN relaxation in VASP, 2 runs (65 to 217 atoms): 29 to 716 s each on 16 vCPUs (AMD EPYC).", "r²SCAN force constants in VASP, 3 runs (65 to 217 atoms): 347 to 2,779 s each on 16 vCPUs (AMD EPYC, Intel Xeon).", "the change in the force constants, and the supercell's stability, 4 runs: 1 to 2 s each on 4 vCPUs (AMD EPYC).", "the T-matrix, and the Boltzmann equation in phono3py, 3 runs: 291 to 408 s each on 16 vCPUs (AMD EPYC, Intel Xeon).", "the scattering's phase shifts, for any resonances, 3 runs: 82 to 90 s each on 16 vCPUs (AMD EPYC).", "HSE06 relaxation in VASP (65 atoms): 148 s on 16 vCPUs (AMD EPYC).", "HSE06 force constants in VASP (65 atoms): 701 s on 16 vCPUs (AMD EPYC).", "PBEsol relaxation in VASP (65 atoms): 39 s on 16 vCPUs (AMD EPYC).", "PBEsol force constants in VASP (65 atoms): 206 s on 16 vCPUs (AMD EPYC)."]}